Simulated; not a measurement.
{"formula": "Zr5Pd", "space_group": "P4/mmm", "property": "optical response and colour of a metal", "method": {"name": "r²SCAN", "program": "dft", "known_error": "In our tests on 21 metals, its reflectance near 633 nm missed the measured one by 4 percentage points in the median, but by 19 to 28 in copper, TiN and AuAl₂, and in an earlier test by 38 in VN."}, "notes": ["The spectrum is that of independent particles, without local fields or spin–orbit coupling. The free electrons' damping isn't calculated, but taken as 0.1 eV. The transitions between bands are smeared by 0.1 eV, and their lifetimes, which would smooth peaks and dips, are left out.", "A reflectance is a flat surface's at normal incidence, and the colour is that of its mirror reflection in daylight. They and ε are means over polarisations. The film is free-standing and has that mean ε, and the sunlight is AM1.5G. The sphere is far smaller than the wavelength, and a value for a range is a mean over photon energy.", "The lowest plasmon is taken as the first energy at which ε₁ rises through zero with an ε₂ under 2, or under 5 if that zero is sharp. The strongest peak of energy loss can lie far higher. Over 8 eV ε₁ often grazes zero, so the plasmon can be many eV wide, and another zero could have counted. Its energy hasn't been tested against measurement."], "structure": {"cell": {"a": 3.274, "c": 12.126}, "sites": [["Zr", "1a", 0, 0, 0], ["Zr", "2g", 0, 0, 0.3573], ["Zr", "2h", 0.5, 0.5, 0.1827], ["Pd", "1d", 0.5, 0.5, 0.5]], "relaxed_in": "r²SCAN", "starting_structure": "a calculated one from the Alexandria database"}, "values": {"unscreened_plasma_energy_of_free_electrons_eV": 4.12, "least_unscreened_plasma_energy_over_polarisations_eV": 2.98, "polarisation_of_plasmon_and_onset": "across c", "lowest_plasmon_eV": 15.59, "interband_onset_eV": null, "reflectance_percent": {"450 nm": 54, "550 nm": 59, "633 nm": 62, "650 nm": 63}, "permittivity_at_633_nm": {"ε1": -7.7, "ε2": 22}, "interband_ε2": {"0.5 eV": 88, "0.75 eV": 63, "1 eV": 46, "1.25 eV": 38, "1.5 eV": 26, "2 eV": 21, "3 eV": 14, "5 eV": 8.7}, "plasmonic_quality_−ε1/ε2_at_633_nm": 0.34, "colour_CIELAB": {"L*": 82, "a*": 1, "b*": 5, "C*": 5}, "sunlight_absorbed_by_an_opaque_piece_percent": 35, "daylight_through_a_10_nm_film_percent": 23, "width_of_hyperbolic_range_eV": 0.0, "absorption_of_a_small_sphere_in_water_um2_per_um3": {"400 to 700 nm": 16, "700 to 1350 nm": 4.3}, "mean_interband_ε2_from_800_to_2500_nm": 49}, "ground_state": {"method": "r²SCAN", "program": "dft", "energy_above_hull_meV_per_atom": 38, "magnetic_order": "none"}, "notes_on_the_results": {"notes": ["The free electrons' plasma energy is 4.12 eV (4.6 across c and 3.0 along c). The plasmon is given for light polarised across c, where the crystal conducts best. With the transitions between bands, the lowest plasmon lies at 15.59 eV, where that polarisation's ε₁ rises through zero and ε₂, with the free electrons' part, is 0.72.", "For light polarised across c, the ε₂ of the transitions between bands is already over 1 at 0.3 eV, the lowest energy that is looked at, so no onset is given. A clear window, in which it stays under 1 just above the plasmon, is looked for only where the plasmon lies under 5 eV.", "At 633 nm, depending on the polarisation, it reflects 65% across c and 56% along c, a contrast of 9 points.", "The absorption of a small sphere of it in water has no strong, clear peak between 0.5 and 5 eV, but rises to 61 μm² per μm³ by 5 eV. The sphere's plasmon needs ε₁ near −3.5 and a small ε₂."]}, "run_times": {"this_property": ["r²SCAN single point with independent-particle optics (6 atoms, 484 k-points, 242-point k-mesh for the optics, 109 bands, k·p interpolation between the k-points): 62 s on 4 vCPUs (AMD EPYC)."]}}